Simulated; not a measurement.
{"formula": "BaPuCl5", "space_group": "C2/c", "property": "magnetic ground state among collinear orders", "method": {"name": "r²SCAN+U (U = 1 eV on Pu)", "program": "dft", "known_error": "Our tests don't give its error for the magnetic order of a compound of Np or Pu, and it can choose the wrong order, or give one to a crystal that really has none."}, "notes": ["The moments are spins alone, and a site's is that within a sphere whose radius is about 0.4 of its atom's shortest bond.", "The values with spin–orbit coupling rest on a further run, with no atom moved and the spins started along c. All the others leave it out. A small change in an actinide's spin doesn't show that the coupling matters little.", "The moments on plutonium are the spins alone, without the orbital moment, which opposes the spin and is usually as large or larger. The real moments on plutonium, and their order, may be quite different, or they may vanish. With five 5f electrons plutonium's real moment is about 1 μB at most, and with six it is zero, so a larger spin here doesn't mean a larger real moment.", "With spin–orbit coupling a gap in r²SCAN+U is usually too narrow, so it needn't be nearer the real one than the gap without."], "caution": "Some of these results are doubtful; see the notes after them.", "structure": {"cell": {"a": 12.506, "b": 8.861, "c": 10.587, "beta": 114.99}, "sites": [["Ba", "4e", 0, 0.4523, 0.25], ["Pu", "4a", 0, 0, 0], ["Cl", "4e", 0, 0.0926, 0.25], ["Cl", "8f", 0.0246, 0.3048, 0.9782], ["Cl", "8f", 0.2335, 0.0409, 0.6248]], "relaxed_in": "r²SCAN+U (U = 1 eV on Pu)", "starting_structure": "a calculated one from the Alexandria database"}, "values": {"magnetic_order": "ferromagnetic", "kind_of_order_is_decided_in_this_method": false, "net_moment_μB_per_formula_unit": 5.0, "magnetisation_T": 0.22, "site_moments_μB": {"Pu": 4.69}, "with_spin_orbit": {"sizes_of_spin_moments_μB": {"Pu": 4.54}, "net_spin_moment_μB_per_formula_unit": 4.86}, "without_it_on_the_same_k_points": {"sizes_of_spin_moments_μB": {"Pu": 4.69}, "net_spin_moment_μB_per_formula_unit": 5.0}, "list_of_orders": [{"order": "spins opposed in none of the Pu–Pu pairs at 5.29 Å and half at 7.66 Å", "energy_meV_per_magnetic_atom": -0.1}, {"order": "spins opposed in none of the Pu–Pu pairs at 5.29 Å and all at 7.66 Å", "energy_meV_per_magnetic_atom": 0.0}, {"order": "parallel spins", "energy_meV_per_magnetic_atom": 0}, {"order": "spins opposed in half of the Pu–Pu pairs at 5.29 Å and all at 7.66 Å", "energy_meV_per_magnetic_atom": 0.8}, {"order": "spins opposed in all of the Pu–Pu pairs at 5.29 Å and all at 7.66 Å", "energy_meV_per_magnetic_atom": 1.6}]}, "ground_state": {"method": "r²SCAN+U", "program": "dft", "energy_above_hull_meV_per_atom": 86}, "notes_on_the_results": {"notes": ["By their coarse meshes of k-points, the list's energies can be several meV off.", "The magnetic order is undecided, since the lowest states are too close to rank with confidence. One of them has opposed spins and no net moment, and the values are for another. The pairs that Cl bridges at over 140° are Pu–Cl–Pu at 5.29 Å (146°).", "This is the lowest state found from seven collinear starts. The list's distances and energies, per Pu, are from rougher runs with fewer k-points, on the structure relaxed from parallel spins. With the full k-points, and relaxed only where that promised a gain, the best other state lies within 0.1 meV per Pu of it. In the rougher runs, an opposed order at +1.6 meV per Pu has a gap in r²SCAN+U that is 0.07 eV wider than parallel spins'. The list leaves out further states, from +0.8 up.", "The electrons with a U may settle in several states, and this is the lowest that a search found in this cell."]}}